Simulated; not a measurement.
{"material": "amorphous SiO₂/largely crystalline HfO₂ with an oxide layer of 75% Nb and 25% Lu", "family": "dipole layers between amorphous silica and largely crystalline hafnia", "design": {"dopant": "Lu", "codopant": "Nb", "share": 75}, "added_cations_1e14_per_cm2": {"Lu": 1.81, "Nb": 5.44}, "method": "Learned potentials made this structure. NEP89 quenched the two films, and PET-MAD relaxed them, and then, with every mass set to 25 u, melted the middle of the stack at 5000 K, held it at 3200 K for 4.5 ps, cooled it to 1400 K in 9 ps and then to 100 K, and relaxed it. r²SCAN at 500 eV (PAW, Γ point, dipole correction) then relaxed it for up to 12 steps, towards 0.12 eV/Å. Atoms tagged 0 stayed where the potentials put them, and those tagged 2 moved as one body. The undoped stacks' and crystalline oxides' values were calculated beforehand in the DFT code, with the same PAW files. A threshold shift is the vacuum step of a blank, which is the same stack with a layer of HfO₂, less this stack's.", "check_against_measurements": "This method missed its check: for six elements, differences between mean shifts were 0.32 V off, where 0.25 was allowed and predicting no change gives 0.44. That supports a large change's direction, and not its size. The other quantities are unchecked. No measured shift was compared for Lu. No measured shift was compared for Nb.", "limits": "There is no silicon channel, gate metal or fixed charge, and the layer was put at the interface by hand. The potentials have no explicit long-range electrostatics. PET-MAD's energies favour large dipoles more than r²SCAN's do, so it probably exaggerates differences between layers. The slab's free faces can set its gap. The melt's height is fixed by an assumed volume for each oxide, which the added thickness mostly repeats.", "note": "This is one small glass. Its step scatters from glass to glass by 0.6 to 1.2 V, depending on the layer, so only the mean of many is a prediction. A state's shares are as the DFT code divides it among the atoms, and another division would give other shares.", "zero_of_the_shifts": "The blank only adds HfO₂ to HfO₂, which should shift nothing, yet its vacuum step lies 0.26 ± 0.05 V from that of the stack with no layer, for an unknown cause. So the zero of these shifts is unsure by about that much, and those from the blank were mostly more negative than the measured ones. This layer's mean shift is negative from the blank and positive from the stack with no layer, so the calculation doesn't show which way it moves a threshold.", "threshold_shift_of_all_cells_V": {"mean": -0.07, "standard_error": 0.066, "cells": 128, "mean_from_the_stack_with_no_layer": 0.194}, "r2SCAN": {"vacuum_step_hafnia_less_silica_eV": -1.297, "slab_gap_eV": 3.411, "highest_filled_state_shares": {"Si": 0.0, "O": 0.95, "Hf": 0.05, "Nb": 0.0, "Lu": 0.0}, "lowest_empty_state_shares": {"Si": 0.01, "O": 0.3, "Hf": 0.02, "Nb": 0.66, "Lu": 0.0}, "threshold_shift_V": 0.676, "largest_force_left_eV_per_angstrom": 0.066, "dopants": {"Lu": {"effective_coordination_number": 5.24, "oxygen_bond_angstrom": 2.193, "share_of_its_oxygens_on_Si": 0.11, "share_of_its_oxygens_on_Hf": 0.56}, "Nb": {"effective_coordination_number": 4.69, "oxygen_bond_angstrom": 1.908, "share_of_its_oxygens_on_Si": 0.28, "share_of_its_oxygens_on_Hf": 0.48}}, "Si_O_Si_bridges": 44, "oxygens_on_one_Si": 8, "O_O_bonds": 0}, "structure_from_the_learned_potentials": {"cell_angstrom": [10.5, 10.5, 30.0], "elements": "Si O O Si Si O O O O Si O O O Si O Si O Si O O O O Si O Si Si Si Si O O Si O O O Si Si Si Si O O O O Si O O O Si O O O O O O O O Si O O O O O O O O O Si O Si O Si O Si O O O Hf O O Hf O Hf Hf Hf O O Hf Hf O Hf O O O Hf O Hf O O O O O Hf Hf O O Hf O Hf O O O O O O Hf Hf O O Hf O O O O O Hf O Hf O O O Hf O Hf O O O Hf Hf O O Hf O O O O O O O O O O O O Nb Lu Nb O Nb O Nb O O O O O Nb Nb O O O Lu", "tags": "01111010111010101101110001110011001101001000010100111111110111100010000121221121212121122221121111212221221111211112212212112222221221121211212111111111111111111111111111", "positions_angstrom": [[6.169, 8.598, 8.577], [0.627, 7.258, 16.318], [9.838, 3.206, 9.797], [8.991, 0.604, 11.66], [8.03, 3.39, 12.762], [3.147, 6.063, 6.818], [8.838, 6.246, 14.874], [7.966, 6.501, 6.075], [5.541, 8.137, 10.006], [6.771, 9.421, 13.127], [7.751, 3.623, 14.348], [3.481, 0.656, 8.238], [6.699, 3.608, 11.898], [1.668, 5.991, 7.508], [4.483, 8.3, 14.985], [1.436, 3.488, 6.209], [1.914, 9.437, 17.808], [4.034, 9.59, 14.13], [7.749, 8.847, 8.769], [1.389, 1.574, 13.957], [4.948, 1.317, 10.256], [2.052, 7.624, 11.22], [9.06, 3.06, 6.555], [9.16, 4.525, 7.199], [2.323, 1.757, 8.425], [10.344, 4.045, 11.102], [5.368, 4.492, 12.118], [0.95, 6.96, 10.273], [2.502, 4.258, 5.196], [5.231, 5.897, 5.418], [8.733, 7.763, 9.534], [9.17, 4.377, 12.188], [0.892, 1.212, 8.947], [1.892, 6.64, 8.988], [6.28, 7.214, 11.127], [1.25, 1.568, 12.359], [6.396, 6.218, 6.562], [2.248, 7.678, 12.801], [6.425, 4.864, 7.499], [9.197, 1.808, 7.588], [5.332, 10.182, 13.299], [5.918, 7.503, 7.418], [6.14, 3.351, 6.922], [2.119, 2.193, 6.873], [5.834, 2.175, 7.992], [2.898, 2.81, 9.521], [3.899, 4.96, 5.845], [6.348, 7.923, 12.603], [10.445, 3.09, 5.614], [4.702, 3.563, 6.173], [3.679, 5.337, 15.894], [2.703, 1.281, 11.683], [0.43, 5.499, 10.757], [0.879, 3.071, 11.872], [5.465, 5.832, 11.213], [3.711, 2.234, 10.829], [4.15, 3.532, 11.679], [8.946, 0.776, 10.038], [7.493, 2.953, 6.04], [5.338, 4.938, 13.664], [7.816, 7.01, 10.643], [10.209, 8.058, 10.186], [3.246, 6.567, 13.375], [9.209, 6.753, 8.406], [0.376, 6.528, 6.588], [5.028, 0.92, 8.656], [7.917, 9.939, 12.07], [9.854, 1.72, 9.07], [5.696, 10.062, 8.156], [9.309, 6.097, 6.958], [1.32, 4.409, 7.569], [1.89, 0.794, 15.282], [7.413, 10.22, 22.986], [5.764, 6.249, 20.825], [2.159, 2.484, 24.752], [5.663, 3.856, 23.277], [6.041, 9.834, 17.274], [7.429, 0.778, 19.171], [3.915, 6.439, 24.379], [6.237, 6.438, 15.844], [2.162, 3.854, 23.279], [5.728, 10.052, 19.436], [9.162, 9.106, 23.279], [9.073, 6.244, 20.856], [5.665, 5.294, 24.803], [7.425, 2.152, 20.715], [0.332, 7.337, 20.653], [7.411, 7.694, 22.795], [0.415, 6.441, 24.379], [0.41, 7.693, 22.795], [9.162, 7.735, 24.752], [3.986, 5.972, 19.113], [7.922, 6.356, 16.757], [5.664, 0.044, 24.802], [2.271, 4.914, 19.455], [3.916, 0.774, 19.066], [9.101, 4.743, 17.247], [9.217, 3.555, 21.167], [2.16, 7.734, 24.754], [0.433, 5.782, 19.288], [2.162, 9.105, 23.281], [7.414, 6.44, 24.379], [3.907, 7.693, 22.796], [5.701, 8.809, 21.15], [0.413, 1.191, 24.377], [0.412, 10.218, 22.989], [0.404, 2.093, 20.699], [2.136, 3.585, 21.013], [2.286, 1.082, 20.955], [0.631, 4.497, 15.003], [0.409, 2.442, 22.793], [1.945, 4.369, 17.569], [7.597, 1.446, 16.229], [9.147, 4.713, 19.405], [7.425, 7.418, 20.683], [9.162, 0.044, 24.803], [3.906, 2.442, 22.793], [5.722, 4.76, 19.343], [0.414, 4.97, 22.99], [2.163, 0.043, 24.803], [0.791, 10.114, 15.588], [5.66, 2.485, 24.748], [0.549, 0.417, 19.435], [4.014, 7.372, 20.672], [2.165, 5.292, 24.804], [3.913, 1.191, 24.377], [9.16, 2.485, 24.748], [3.913, 4.969, 22.989], [5.66, 7.735, 24.751], [9.163, 3.856, 23.277], [5.644, 1.036, 20.901], [7.413, 1.192, 24.376], [3.912, 10.218, 22.989], [10.348, 8.408, 18.941], [1.955, 1.942, 16.43], [5.662, 9.106, 23.278], [3.976, 2.208, 20.663], [7.408, 2.445, 22.792], [3.989, 8.82, 19.299], [9.101, 10.092, 19.559], [9.164, 5.294, 24.803], [9.155, 1.036, 21.006], [7.414, 4.971, 22.987], [4.026, 3.448, 19.02], [8.611, 8.23, 16.706], [0.086, 0.47, 11.991], [7.42, 3.549, 19.308], [3.386, 0.211, 15.092], [7.447, 9.519, 14.609], [7.424, 8.8, 19.258], [2.813, 9.153, 13.144], [2.043, 8.915, 21.004], [6.645, 2.988, 15.788], [3.668, 3.39, 16.812], [7.619, 9.974, 16.448], [8.499, 1.869, 12.533], [0.133, 6.216, 14.803], [5.048, 2.434, 15.283], [0.261, 8.973, 17.059], [0.763, 7.347, 13.415], [7.403, 6.088, 18.808], [10.49, 3.112, 19.003], [9.348, 10.383, 17.433], [2.207, 6.428, 20.911], [2.402, 10.143, 19.542], [4.627, 6.351, 14.782], [5.598, 3.602, 21.099], [9.192, 8.792, 21.18], [5.942, 4.031, 17.203], [0.323, 3.379, 16.849]]}, "structure_after_r2SCAN": {"cell_angstrom": [10.5, 10.5, 30.0], "elements": "Si O O Si Si O O O O Si O O O Si O Si O Si O O O O Si O Si Si Si Si O O Si O O O Si Si Si Si O O O O Si O O O Si O O O O O O O O Si O O O O O O O O O Si O Si O Si O Si O O O Hf O O Hf O Hf Hf Hf O O Hf Hf O Hf O O O Hf O Hf O O O O O Hf Hf O O Hf O Hf O O O O O O Hf Hf O O Hf O O O O O Hf O Hf O O O Hf O Hf O O O Hf Hf O O Hf O O O O O O O O O O O O Nb Lu Nb O Nb O Nb O O O O O Nb Nb O O O Lu", "tags": "01111010111010101101110001110011001101001000010100111111110111100010000121221121212121122221121111212221221111211112212212112222221221121211212111111111111111111111111111", "positions_angstrom": [[6.169, 8.598, 8.577], [0.785, 7.31, 16.449], [9.855, 3.206, 9.794], [9.065, 0.584, 11.68], [8.085, 3.358, 12.776], [3.147, 6.063, 6.818], [9.036, 6.266, 14.978], [7.966, 6.501, 6.075], [5.583, 8.122, 10.026], [6.882, 9.396, 13.172], [7.848, 3.603, 14.367], [3.481, 0.656, 8.238], [6.737, 3.528, 11.925], [1.668, 5.991, 7.508], [4.603, 8.306, 15.004], [1.436, 3.488, 6.209], [2.09, 9.525, 17.904], [4.157, 9.592, 14.132], [7.749, 8.847, 8.769], [1.464, 1.566, 13.976], [4.964, 1.32, 10.25], [2.081, 7.603, 11.242], [9.06, 3.06, 6.555], [9.16, 4.525, 7.199], [2.323, 1.757, 8.425], [10.369, 4.038, 11.102], [5.44, 4.464, 12.132], [0.972, 6.961, 10.287], [2.502, 4.258, 5.196], [5.231, 5.897, 5.418], [8.758, 7.778, 9.529], [9.19, 4.364, 12.176], [0.892, 1.212, 8.947], [1.892, 6.64, 8.988], [6.339, 7.211, 11.151], [1.305, 1.57, 12.377], [6.396, 6.218, 6.562], [2.402, 7.663, 12.804], [6.425, 4.864, 7.499], [9.197, 1.808, 7.588], [5.461, 10.19, 13.318], [5.918, 7.503, 7.418], [6.14, 3.351, 6.922], [2.119, 2.193, 6.873], [5.834, 2.175, 7.992], [2.912, 2.81, 9.517], [3.899, 4.96, 5.845], [6.427, 7.904, 12.64], [10.445, 3.09, 5.614], [4.702, 3.563, 6.173], [3.814, 5.383, 15.921], [2.751, 1.293, 11.692], [0.454, 5.497, 10.765], [0.902, 3.063, 11.882], [5.572, 5.804, 11.23], [3.74, 2.248, 10.824], [4.196, 3.544, 11.669], [8.981, 0.766, 10.06], [7.493, 2.953, 6.04], [5.434, 4.905, 13.682], [7.872, 7.029, 10.659], [10.241, 8.066, 10.174], [3.464, 6.585, 13.32], [9.209, 6.753, 8.406], [0.376, 6.528, 6.588], [5.028, 0.92, 8.656], [8.016, 9.906, 12.103], [9.854, 1.72, 9.07], [5.696, 10.062, 8.156], [9.309, 6.097, 6.958], [1.32, 4.409, 7.569], [2.031, 0.834, 15.303], [7.601, 10.292, 23.091], [5.95, 6.318, 20.928], [2.347, 2.556, 24.857], [5.851, 3.928, 23.382], [6.22, 9.869, 17.365], [7.61, 0.868, 19.281], [4.103, 6.511, 24.484], [6.411, 6.419, 15.846], [2.35, 3.926, 23.384], [5.913, 10.129, 19.54], [9.35, 9.178, 23.384], [9.248, 6.321, 20.952], [5.853, 5.366, 24.908], [7.607, 2.229, 20.822], [0.514, 7.408, 20.762], [7.599, 7.766, 22.9], [0.603, 6.513, 24.484], [0.598, 7.765, 22.9], [9.35, 7.807, 24.857], [4.167, 6.058, 19.216], [8.07, 6.385, 16.821], [5.852, 0.116, 24.907], [2.458, 4.992, 19.558], [4.096, 0.856, 19.157], [9.276, 4.792, 17.345], [9.405, 3.634, 21.27], [2.348, 7.806, 24.859], [0.62, 5.857, 19.404], [2.35, 9.177, 23.386], [7.602, 6.512, 24.483], [4.095, 7.765, 22.901], [5.887, 8.881, 21.25], [0.601, 1.263, 24.482], [0.6, 10.29, 23.094], [0.582, 2.164, 20.804], [2.324, 3.661, 21.117], [2.469, 1.15, 21.052], [0.823, 4.523, 15.117], [0.597, 2.514, 22.898], [2.104, 4.394, 17.687], [7.753, 1.465, 16.288], [9.328, 4.794, 19.507], [7.607, 7.494, 20.782], [9.35, 0.116, 24.908], [4.094, 2.514, 22.898], [5.904, 4.836, 19.447], [0.602, 5.042, 23.094], [2.351, 0.115, 24.908], [0.95, 10.157, 15.685], [5.848, 2.557, 24.853], [0.723, 0.51, 19.526], [4.197, 7.446, 20.775], [2.353, 5.364, 24.909], [4.101, 1.263, 24.482], [9.348, 2.557, 24.853], [4.101, 5.041, 23.094], [5.848, 7.807, 24.856], [9.351, 3.928, 23.382], [5.821, 1.108, 21.006], [7.601, 1.264, 24.48], [4.1, 10.29, 23.094], [10.54, 8.486, 19.048], [2.133, 1.995, 16.437], [5.85, 9.178, 23.383], [4.157, 2.28, 20.762], [7.596, 2.517, 22.897], [4.171, 8.9, 19.408], [9.281, 10.175, 19.661], [9.352, 5.366, 24.908], [9.337, 1.111, 21.115], [7.602, 5.043, 23.092], [4.206, 3.53, 19.121], [8.744, 8.265, 16.801], [0.161, 0.455, 12.005], [7.599, 3.638, 19.427], [3.511, 0.23, 15.076], [7.557, 9.499, 14.658], [7.612, 8.882, 19.367], [2.958, 9.151, 13.123], [2.222, 8.992, 21.1], [6.791, 3.01, 15.856], [3.832, 3.464, 16.895], [7.766, 9.993, 16.494], [8.581, 1.842, 12.563], [0.333, 6.245, 14.934], [5.185, 2.449, 15.389], [0.422, 9.036, 17.169], [0.969, 7.327, 13.525], [7.573, 6.169, 18.89], [10.663, 3.185, 19.114], [9.493, 10.421, 17.513], [2.395, 6.502, 21.019], [2.586, 10.213, 19.628], [4.789, 6.359, 14.792], [5.774, 3.676, 21.202], [9.383, 8.869, 21.281], [6.124, 4.06, 17.288], [0.477, 3.401, 16.951]]}, "run_times": ["melt and quench of 2 cells with the learned potential PET-MAD, 64 runs (170 atoms): 2,197 to 5,024 s each on 4 vCPUs (AMD EPYC, Intel Xeon).", "r²SCAN relaxation, 128 runs (170 atoms): 110 to 1,292 s each on 16 vCPUs (AMD EPYC, Intel Xeon).", "HSE06 single point, 4 runs (170 atoms): 473 to 808 s each on 16 vCPUs (AMD EPYC, Intel Xeon)."]}